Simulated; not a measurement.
{"formula": "Hf3Au4", "space_group": "I4/mmm", "property": "relaxed structure and formation energy", "method": {"name": "r²SCAN", "program": "our DFT code", "known_error": "On alloys and other crystals with few anions or none in our tests, it missed measured formation enthalpies by 0.05 eV per atom and volumes by 1.5% on average. Its competing phases and elements may have used any of our builds. Put on one zero, their energies agreed within 0.13 meV per atom in nine of ten, but about one magnetic run in fifty ended in another state."}, "notes": ["A learned potential took the relaxation's first steps, and DFT finished it. No distortion of lower symmetry was looked for, except any that an order of spins or orbitals brings, so the crystal may be unstable against one.", "The values with spin–orbit coupling rest on a further run, with no atom moved. All the others leave it out. In our tests on six compounds, our DFT code and VASP differed by 0.01 eV per atom on average in the coupling's effect on the formation energy.", "The hull is built from a list of measured and predicted phases of these elements, in the same method. Most of those were relaxed by a learned potential and then loosely by DFT, which in a few left the potential's cell as it was.", "In our tests the cohesive energies of 22 transition metals missed by 0.4 eV per atom on average, and a compound carries its elements' errors in proportion.", "The states at the Fermi level are averaged over about 0.1 eV.", "A label such as Hf1 counts that element's sites, in the structure's order.", "The formation energy is relative to hcp Hf and fcc Au.", "Our list of phases has no other structure of this formula, so none was compared."], "structure": {"cell": {"a": 3.512, "c": 21.419}, "sites": [["Hf", "2a", 0, 0, 0], ["Hf", "4e", 0, 0, 0.2934], ["Au", "4e", 0, 0, 0.1394], ["Au", "4e", 0, 0, 0.4322]], "relaxed_in": "r²SCAN", "before_relaxation": {"source": "a calculated one from the Open Quantum Materials Database", "space_group": "I4/mmm", "cell": {"a": 3.509, "c": 21.568}, "sites": [["Hf", "2a", 0, 0, 0], ["Hf", "4e", 0, 0, 0.2926], ["Au", "4e", 0, 0, 0.1403], ["Au", "4e", 0, 0, 0.4318]]}}, "values": {"formation_energy_eV_per_atom": -0.602, "energy_above_hull_meV_per_atom": 0, "cohesive_energy_eV_per_atom": 5.28, "band_gap_eV": 0.0, "states_at_fermi_level_per_eV_per_atom": 0.35, "unenhanced_sommerfeld_coefficient_mJ_per_K2_per_mol_of_atoms": 0.82, "density_g_per_cm3": 16.63, "volume_Å3_per_atom": 18.87, "magnetic_order": "none", "formation_energy_with_spin_orbit_eV_per_atom": -0.631, "band_gap_with_spin_orbit_eV": 0.0, "states_at_fermi_level_with_spin_orbit_per_eV_per_atom": 0.33, "dimensions_of_bonding": 3, "is_polar": false, "nearest_neighbours_Å": {"Hf–Au": 2.87}, "neighbours": {"Hf1": "10 Au (8 at 2.88 and 2 at 2.99 Å) and 4 Hf at 3.51 Å", "Hf2": "6 Au (4 at 2.87, 1 at 2.97 and 1 at 3.30 Å) and 8 Hf (4 at 3.10 and 4 at 3.51 Å)", "Au1": "6 Hf (4 at 2.87, 1 at 2.99 and 1 at 3.30 Å) and 4 Au at 2.92 Å", "Au2": "5 Hf (4 at 2.88 and 1 at 2.97 Å) and 5 Au (1 at 2.90 and 4 at 2.92 Å)"}, "lowest_mixture_of_other_formulas": [{"formula": "Hf7Au10", "space_group": "Cmce", "share_of_atoms": 0.809, "formation_energy_eV_per_atom": -0.603, "structure_is_from": "the Materials Project"}, {"formula": "HfAu", "space_group": "P4/nmm", "share_of_atoms": 0.191, "formation_energy_eV_per_atom": -0.584, "structure_is_from": "the Materials Project"}], "energy_above_that_mixture_meV_per_atom": -3}, "notes_on_the_results": {"notes": ["The relaxed crystal is itself among the listed phases, one from OQMD.", "No lower state came from starting with parallel or opposed spins."]}, "run_times": {"relaxation_and_ground_state": ["The learned potential PET-MAD, first guess at the structure, which DFT may not use (7 atoms): 14 s on 4 vCPUs (AMD EPYC).", "Our DFT code, r²SCAN single point, 9 runs: from 8 s (7 atoms, 256 k-points, light settings) to 32 s (14 atoms, 128 k-points, spin-polarised, light settings) on 4 vCPUs (AMD EPYC), summing to 2.4 min.", "Our DFT code, r²SCAN single point (14 atoms, 196 k-points, spin-polarised, light settings): 20 s on 16 vCPUs (AMD EPYC).", "Our DFT code, r²SCAN relaxation (7 atoms, 288 k-points, 4 steps): 14 s on 4 vCPUs (AMD EPYC).", "Our DFT code, r²SCAN single point with band energies (7 atoms, 324 k-points, bands at 157 k-points): 16 s on 4 vCPUs (AMD EPYC).", "Our DFT code, r²SCAN single point with density of states (7 atoms, 144 k-points, 1,152-point k-mesh for the density of states): 15 s on 4 vCPUs (AMD EPYC).", "Our DFT code, r²SCAN+SOC single point with density of states (7 atoms, 144 k-points, 1,152-point k-mesh for the density of states): 20 s on 16 vCPUs (AMD EPYC).", "Together these used 24 vCPU-minutes."]}}